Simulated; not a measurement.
{"formula": "YAgSi", "space_group": "P2_1/m", "property": "Bader charges", "method": {"name": "r²SCAN, with Bader's analysis of the density", "program": "our DFT code", "known_error": "In our tests on over 100 crystals, our DFT code's and VASP's mean charges of an element differed by 0.01 e in the median, and by about 0.3 e at most, in perchlorates, where our DFT code's match a calculation with all the electrons."}, "notes": ["Sites are numbered by element in the order of the structure's list, and are given only where an element's atoms differ by 0.05 e or more.", "A Bader charge is not an oxidation state: in a salt it's usually smaller, and in an alloy it also counts how the atoms share the space.", "Our own script averages the atoms' charges, and gives any maximum of the density on a bond between two like atoms of a non-metal or metalloid to those atoms.", "Electrons between the atoms, as in an electride, count as an atom's unless the density has a maximum there."], "structure": {"cell": {"a": 7.074, "b": 4.216, "c": 12.063, "beta": 90.36}, "sites": [["Y", "2e", 0.0222, 0.25, 0.2055], ["Y", "2e", 0.5219, 0.25, 0.1247], ["Y", "2e", 0.6609, 0.25, 0.4202], ["Ag", "2e", 0.005, 0.25, 0.5888], ["Ag", "2e", 0.1482, 0.25, 0.9589], ["Ag", "2e", 0.6409, 0.25, 0.705], ["Si", "2e", 0.2477, 0.25, 0.4118], ["Si", "2e", 0.2657, 0.25, 0.7497], ["Si", "2e", 0.7591, 0.25, 0.9205]], "relaxed_in": "r²SCAN", "starting_structure": "a calculated one from the Alexandria database"}, "values": {"mean_charges_e": {"Y": 1.67, "Ag": -0.53, "Si": -1.14}, "charges_of_unlike_sites_e": {"Ag1": -0.44, "Ag2": -0.58, "Ag3": -0.57, "Si1": -1.0, "Si2": -1.28, "Si3": -1.15}, "mean_basin_volumes_Å3": {"Y": 15.7, "Ag": 20.8, "Si": 23.4}}, "ground_state": {"method": "r²SCAN", "program": "our DFT code", "energy_above_hull_meV_per_atom": 0, "magnetic_order": "none"}, "run_times": {"this_property": ["Our DFT code, r²SCAN single point with Bader charges (18 atoms, 240 k-points): 31 s on 16 vCPUs (Intel Xeon)."]}}